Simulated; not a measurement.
{"formula": "ScInS2", "space_group": "R3m", "property": "effective masses", "method": {"name": "r²SCAN without spin–orbit coupling or phonons, as the bare bands' conductivity masses, averaged over each edge's carriers at 300 K", "program": "The DFT code and BoltzTraP2 26.3.1"}, "notes": ["A carrier's mass is the harmonic mean over directions.", "The distance to the next band is the least at one k-point, among the states within 0.1 eV of the edge.", "Coordinates of k are in the reciprocal axes of the conventional cell."], "caution": "Some of these results are doubtful; see the notes after them.", "structure": {"cell": {"a": 3.733, "c": 22.583}, "sites": [["Sc", "3a", 0, 0, 0], ["In", "3a", 0, 0, 0.1703], ["S", "3a", 0, 0, 0.396], ["S", "3a", 0, 0, 0.6016]], "relaxed_in": "r²SCAN", "starting_structure": "a calculated one from the Alexandria database"}, "values": {"electron_mass_mₑ": 0.41, "electron_masses_by_direction_mₑ": {"in the ab plane": 0.42, "along c": 0.39}, "electron_density_of_states_mass_mₑ": 1.3, "effective_density_of_conduction_states_at_300_K_per_cm3": 3.8e+19, "conduction_bottom_at": "zone-boundary point k = (0, 0.5, 1)", "distance_to_the_next_conduction_band_eV": 0.78, "hole_mass_mₑ": 0.34, "hole_masses_by_direction_mₑ": {"in the ab plane": 0.79, "along c": 0.16}, "hole_density_of_states_mass_mₑ": 0.45, "effective_density_of_valence_states_at_300_K_per_cm3": 7.7e+18, "valence_top_at": "zone-boundary point k = (0, 0, 1.5)", "distance_to_the_next_valence_band_eV": 1.1}, "ground_state": {"method": "r²SCAN", "program": "dft", "energy_above_hull_meV_per_atom": 57, "magnetic_order": "none"}, "notes_on_the_results": {"notes": ["The gap of these bands, 0.52 eV, is well under HSE06's with spin–orbit coupling, 0.88, so a light band's mass is probably too light.", "The remaining notes are on the crystal's structure and ground state.", "Another structure of this formula, one built by analogy with a form of TlScS₂, in space group P6_3/mmc, lies 15 meV per atom below the crystal.", "At its size, the gap in r²SCAN is typically 20 to 40% too narrow, by our tests, and can be under half the real one."], "on_the_method": {"known_error": "These bands' gap is far from HSE06's, which our tests don't cover, and a light band's mass can then be off by a factor of two or more."}}, "run_times": {"this_property": ["r²SCAN single point with band energies, 6 runs (4 atoms, 338 k-points): from 8 s (bands at 66 k-points) to 20 s (bands at 320 k-points) on 4 vCPUs (Intel Xeon), summing to 91 s.", "BoltzTraP2, band interpolation and Boltzmann transport (4 atoms, 2 bands, 645 irreducible k-points): 35 s on 4 vCPUs (AMD EPYC).", "Together these used 8.4 vCPU-minutes."]}}